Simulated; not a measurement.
{"reaction": "Pd(acac)2 + H2 → PdH(acac) + Hacac", "what": "Exchange of acac in bis(acetylacetonato)palladium with H2, in the gas", "ligands": {"acac": "acetylacetonato"}, "about": "Each species is calculated as one uncharged molecule in vacuum, in its lowest form found, whatever its form in a real solid, liquid or vapour. Molecules are chosen to fill series, and some have never been made.", "series": ["Exchange of acac in M(acac)2 with H2, in the gas", "Exchange of acac in Pd(acac)2 with a co-reactant, in the gas"], "method": {"program": "The DFT code, in Gaussian basis sets, with all electrons and scalar relativity (X2C).", "structures": "Shapes, conformers and spins were searched with the learned potential OrbMol-v2. The lowest few of each spin were then relaxed in PBE0-D3(BJ), which also gave the harmonic vibrations. That used x2c-TZVPPall on C and H, and the energies' basis on other atoms.", "energies": "Single points on those structures, each with a search for lower electronic states, in x2c-TZVPPall (quadruple zeta from K on) with added diffuse functions, and with no counterpoise correction. Open shells are unrestricted, and so is a singlet where that lowers it. Each species has the spin that is lowest in ωB97M-V, which is the main method. ωB97M(2) is a double hybrid. Its second-order term can fail badly for a partly filled d shell, above all in the first row.", "CCSD(T)": "On restricted Hartree–Fock orbitals, in x2c-TZVPPall, plus MP2's change on going to x2c-QZVPPall with added diffuse functions. Hf to Hg instead have cc-pwCVTZ-PP and cc-pwCVQZ-PP, with core potentials. The valence is correlated, with any shells just under it, and the rest is frozen. It isn't extrapolated to a complete basis.", "thermal_terms": "An ideal gas at 1 bar, of rigid rotors with PBE0-D3(BJ)'s unscaled harmonic vibrations. The entropy of modes under about 100 cm⁻¹ is damped by Grimme's formula. Only one conformer counts, so entropies and free energies of floppy molecules are rough. All the methods share these terms, and the spin–orbit shift.", "charges_and_bond_orders": "Intrinsic charges and spin populations come from the DFT code's own form of intrinsic atomic orbitals, and bond orders are Wiberg–Mayer indices in similar orbitals.", "spin_orbit_coupling": "Its shift is that of self-consistent two-component PBE0, in a triple-zeta basis with spin–orbit core potentials on heavy atoms. A light degenerate radical has its first-order lowering instead, and a free F, Cl or Br atom has its hydride's shift plus that lowering (an atom's from the DFT code's built-in PBE atom)."}, "check_against_measurements": "This reaction counts as unchecked, as the check had too few cases like it. On 30 measured exchange enthalpies (nearly all the mean, per ligand, of replacing all of a centre's halides, methyls or hydrides with HF or water), ωB97M-V is off by a mean of 5 kJ/mol (11%), and passes the marks that were set beforehand.", "check_of_the_search": "Of 139 random reactions that were searched again, with 2.5 times the effort and other random starts, 0 of 263 species and 2 of 32 saddles came out over 4 kJ/mol lower. The largest fall in a barrier was 41 kJ/mol (13%). The reaction enthalpies moved by a mean of 0.1 kJ/mol (0.04%). That leaves out 1 whose repeat hadn't ended.", "products_less_reactants": {"enthalpy_at_298_K_kJ_per_mol": {"ωB97M-V": 137.8, "PBE0-D3(BJ)": 137.4, "r²SCAN-D4": 162.9, "ωB97M(2)": 158.7, "CCSD(T)": 151.5}, "agreement": "The 5 values agree on its sign. They span 25 kJ/mol, or 19% of ωB97M-V's.", "its_parts_kJ_per_mol": {"ωB97M-V electronic energy": 126.7, "spin–orbit shift": 0.2, "PBE0-D3(BJ) zero-point energy": 17.5, "heating to 298 K": -6.6}, "PBE0-D3(BJ)_entropy_at_298_K_J_per_mol_K": 101, "ωB97M-V_Gibbs_energy_at_1_bar_kJ_per_mol": {"298 K": 108, "500 K": 86, "700 K": 66}, "D3(BJ)_dispersion's_part_of_PBE0's_value_kJ_per_mol": 10.0}, "barrier": {"path": "One step, in the reactant's spin, in which one molecule of the co-reactant binds to the centre, and passes a hydrogen to the leaving ligand's donor atom. No other mechanism was searched, and one may be faster. Oxidative addition followed by reductive elimination, a common path on a centre with d electrons to spare, wasn't searched.", "no_result": "The learned potential OrbMol-v2 found a saddle point, but neither PBE0-D3(BJ) nor ωB97M-V gave one from it that joins these reactants and products. That doesn't show that there is none."}, "species": [{"species": "Pd(acac)2", "name": "bis(acetylacetonato)palladium", "formula": "C10H14O4Pd", "spin": "singlet", "spins_tried": ["singlet", "triplet"], "starts_relaxed": {"by the learned potential": 38, "by DFT, until clearly higher": 3}, "in_PBE0-D3(BJ)": {"bonds_to_the_centre": [{"ligand": "acac", "count": 2, "binds": "by 2 of its 2 possible donor atoms", "distances_Å": {"Pd–O": [1.977, 1.977]}, "sum_of_those_bonds'_orders": 0.8, "ligand's_intrinsic_charge_e": -0.44}], "angles_degrees": {"O–Pd–O": [86, 94, 180]}, "centre's_charge_e": {"intrinsic": 0.88, "Bader": 1.0}, "dipole_moment_D": 0.0, "highest_filled_level_eV": -6.23, "orbital_gap_eV": 5.05, "zero_point_energy_kJ_per_mol": 596.9, "entropy_at_298_K_J_per_mol_K": 541, "strongest_harmonic_infrared_bands_[cm⁻¹,km/mol]": [[1453, 303], [1471, 152], [1508, 241], [1571, 646], [1638, 1031]], "atoms_Å": "Pd 0.000 0.000 0.000; C 3.077 0.939 2.755; C 2.403 0.389 1.534; O 1.157 0.599 1.488; C 3.168 -0.285 0.578; C 2.682 -0.847 -0.604; C 3.636 -1.538 -1.533; O 1.482 -0.841 -1.003; H 4.145 0.735 2.766; H 2.912 2.017 2.799; H 2.614 0.507 3.644; H 4.226 -0.378 0.771; H 4.656 -1.533 -1.155; H 3.606 -1.046 -2.506; H 3.307 -2.568 -1.682; C -3.637 1.536 1.533; C -2.683 0.845 0.605; O -1.482 0.840 1.004; C -3.168 0.283 -0.578; C -2.403 -0.389 -1.534; C -3.076 -0.938 -2.756; O -1.156 -0.598 -1.488; H -3.604 1.047 2.508; H -3.310 2.567 1.679; H -4.658 1.528 1.157; H -4.227 0.376 -0.770; H -4.146 -0.743 -2.762; H -2.901 -2.014 -2.808; H -2.621 -0.495 -3.644"}}, {"species": "H2", "name": "hydrogen", "formula": "H2", "smiles": "[H][H]", "spin": "singlet"}, {"species": "PdH(acac)", "name": "(acetylacetonato)hydridopalladium", "formula": "C5H8O2Pd", "spin": "singlet", "spins_tried": ["singlet", "triplet"], "starts_relaxed": {"by the learned potential": 30, "by DFT, until clearly higher": 2}, "in_PBE0-D3(BJ)": {"bonds_to_the_centre": [{"ligand": "H", "count": 1, "distances_Å": {"Pd–H": 1.523}, "bond_order": 0.77, "relaxed_force_constant_N_per_m": 266, "ligand's_intrinsic_charge_e": -0.16}, {"ligand": "acac", "count": 1, "binds": "by 2 of its 2 possible donor atoms", "distances_Å": {"Pd–O": [1.975, 2.066]}, "sum_of_those_bonds'_orders": 0.73, "ligand's_intrinsic_charge_e": -0.48}], "angles_degrees": {"H–Pd–O": [86, 178], "O–Pd–O": [95]}, "centre's_charge_e": {"intrinsic": 0.64, "Bader": 0.63}, "dipole_moment_D": 2.36, "highest_filled_level_eV": -6.73, "orbital_gap_eV": 4.05, "zero_point_energy_kJ_per_mol": 317.9, "entropy_at_298_K_J_per_mol_K": 405, "strongest_harmonic_infrared_bands_[cm⁻¹,km/mol]": [[1448, 204], [1504, 110], [1558, 359], [1646, 391], [2151, 403]], "atoms_Å": "Pd 0.000 0.000 0.000; H 1.387 -0.222 -0.588; C -0.027 -3.206 2.729; C -0.499 -1.998 1.971; O 0.363 -1.578 1.132; C -1.764 -1.487 2.247; C -2.388 -0.374 1.655; C -3.768 0.004 2.111; O -1.889 0.353 0.759; H 0.898 -2.960 3.253; H -0.767 -3.558 3.443; H 0.205 -4.004 2.021; H -2.330 -2.007 3.006; H -4.151 -0.662 2.881; H -3.749 1.027 2.492; H -4.442 -0.007 1.252"}}, {"species": "Hacac", "name": "acetylacetone (enol)", "formula": "C5H8O2", "smiles": "CC(=O)/C=C(/C)O", "spin": "singlet"}], "run_times": ["search over shapes, conformers and spins, with the learned potential OrbMol-v2, 4 runs (2 to 29 atoms): 10 to 267 s each on 4 vCPUs (AMD EPYC).", "PBE0-D3(BJ) relaxations and vibrations, in the DFT code (29 atoms): 434 s on 16 vCPUs (AMD EPYC).", "single points in four functionals, with PBE0's charges and bond orders, in the DFT code (29 atoms): 386 s on 16 vCPUs (AMD EPYC).", "PBE0-D3(BJ) relaxations and vibrations, in the DFT code, 2 runs (2 to 15 atoms): 3 to 47 s each on 4 vCPUs (AMD EPYC).", "single points in four functionals, with PBE0's charges and bond orders, in the DFT code, 2 runs (2 to 15 atoms): 10 to 66 s each on 4 vCPUs (AMD EPYC).", "PBE0-D3(BJ) relaxations and vibrations, in the DFT code (16 atoms): 208 s on 8 vCPUs (AMD EPYC).", "single points in four functionals, with PBE0's charges and bond orders, in the DFT code (16 atoms): 362 s on 8 vCPUs (AMD EPYC).", "PBE0 single points without and with spin–orbit coupling, in the DFT code (29 atoms): 27 s on 16 vCPUs (AMD EPYC).", "CCSD(T) in a triple-zeta basis, and MP2 in a quadruple-zeta one, in the DFT code (29 atoms): 101 s on one H100.", "PBE0 single points without and with spin–orbit coupling, in the DFT code, 3 runs (2 to 16 atoms): 3 to 29 s each on 4 vCPUs (AMD EPYC).", "CCSD(T) in a triple-zeta basis, and MP2 in a quadruple-zeta one, in the DFT code (2 atoms): 3 s on 4 vCPUs (AMD EPYC).", "CCSD(T) in a triple-zeta basis, and MP2 in a quadruple-zeta one, in the DFT code, 2 runs (15 to 16 atoms): 54 to 354 s each on 16 vCPUs (AMD EPYC).", "search for the saddle point, with the learned potential OrbMol-v2 (31 atoms): 579 s on 4 vCPUs (AMD EPYC).", "PBE0-D3(BJ) saddle search and vibrations, in the DFT code (31 atoms): 83 s on 16 vCPUs (AMD EPYC).", "ωB97M-V saddle search, relaxations and vibrations, in the DFT code (31 atoms): 590 s on 32 vCPUs (AMD EPYC)."]}